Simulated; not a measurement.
{"formula": "MnGe3I8", "space_group": "R-3m", "property": "Bader charges", "method": {"name": "r²SCAN+U+rVV10 (U = 1.7 eV on Mn), with Bader's analysis of the density", "program": "our DFT code", "known_error": "In our tests on over 100 crystals, our DFT code's and VASP's mean charges of an element differed by 0.01 e in the median, and by about 0.3 e at most, in perchlorates, where our DFT code's match a calculation with all the electrons."}, "notes": ["Sites are numbered by element in the order of the structure's list, and are given only where an element's atoms differ by 0.05 e or more.", "A Bader charge is not an oxidation state: in a salt it's usually smaller, and in an alloy it also counts how the atoms share the space.", "Our own script averages the atoms' charges, and gives any maximum of the density on a bond between two like atoms of a non-metal or metalloid to those atoms.", "The values leave out spin–orbit coupling.", "The remaining notes are on the crystal's structure and ground state.", "In our tests on five chlorides and bromides, the gap in r²SCAN with a U was up to 1.5 eV too narrow.", "r²SCAN+U+rVV10 can choose the wrong magnetic order, or give one to a crystal that really has none."], "structure": {"cell": {"a": 8.416, "c": 20.736}, "sites": [["Mn", "3a", 0, 0, 0], ["Ge", "9e", 0.5, 0, 0], ["I", "6c", 0, 0, 0.2487], ["I", "18h", 0.163, 0.837, 0.0825]], "relaxed_in": "r²SCAN+U+rVV10 (U = 1.7 eV on Mn)", "starting_structure": "a calculated one from the Alexandria database"}, "values": {"mean_charges_e": {"Mn": 1.21, "Ge": 0.75, "I": -0.43}, "charges_of_unlike_sites_e": {"I1": -0.37, "I2": -0.45}, "mean_basin_volumes_Å3": {"Mn": 13.8, "Ge": 19.1, "I": 44.0}}, "ground_state": {"method": "r²SCAN+U+rVV10", "program": "our DFT code", "energy_above_hull_meV_per_atom": 3, "magnetic_order": "antiferromagnetic"}, "notes_on_the_results": {"notes": ["The remaining notes are on the crystal's structure and ground state.", "The crystal's relaxation began in space group C2/m with 12 atoms in the primitive cell, and ended within 0.03 Å of the higher symmetry of space group R-3m.", "The spins lie 8.4 Å or more apart and hardly couple, so they would be paramagnetic at all but the lowest temperatures."]}, "run_times": {"this_property": ["Our DFT code, r²SCAN+U+rVV10 single point with Bader charges (24 atoms, 60 k-points, spin-polarised): 94 s on 16 vCPUs (Intel Xeon)."]}}